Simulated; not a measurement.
{"formula": "CaNi2O4", "space_group": "I4_1/amd", "property": "band gap and magnetic moments under pressure", "method": {"name": "r²SCAN+U (U = 2.4 eV on Ni), from cells of slightly less and more volume with the shape and atoms relaxed, at 0 K", "program": "dft", "known_error": "In our tests of r²SCAN on nine mostly stiff crystals without moments, the gap's dE/d ln V was on average 1.0 eV from the measured one and its dE/dP 7 meV per GPa, though a soft crystal's error per GPa can be many times that, and those tests say nothing of a magnet's slopes."}, "notes": ["The remaining notes are on the crystal's structure and ground state.", "In our tests on oxides, the gap in r²SCAN with a U missed measured ones by 0.5 eV on average, and was about as often too wide as too narrow.", "r²SCAN+U can choose the wrong magnetic order, or give one to a crystal that really has none."], "caution": "Some of these results are doubtful; see the notes after them.", "values": {"gap_slope_with_pressure_meV_per_GPa": -4.0, "gap_slope_with_log_volume_eV": 0.48, "least_direct_gap_slope_with_log_volume_eV": 0.15, "log_moment_slope_with_log_volume": 1.09, "hydrostatic_bulk_modulus_GPa": 121}, "structure": {"origin_choice": 2, "cell": {"a": 5.696, "c": 9.745}, "sites": [["Ca", "4a", 0, 0.75, 0.125], ["Ni", "8d", 0, 0, 0.5], ["O", "16h", 0, 0.0328, 0.2747]], "relaxed_in": "r²SCAN+U (U = 2.4 eV on Ni)", "starting_structure": "a calculated one from the Materials Project"}, "ground_state": {"method": "r²SCAN+U", "program": "dft", "energy_above_hull_meV_per_atom": 99, "band_gap_eV": 0.48, "magnetic_order": "ferromagnetic"}, "notes_on_the_results": {"notes": ["With 2% less and more volume (steps of 0.02 in ln V), and the shape and atoms relaxed, in the same magnetic order, the pressure changes by +2.51 and −2.34 GPa, which is a bulk modulus of 121 GPa. Each 1% of volume changes a by 0.42% and c by 0.17%.", "The r²SCAN+U gap changes by −12 meV when squeezed and by +8 meV when stretched, so dE/d ln V is 0.48 eV and dE/dP is −4.0 meV per GPa.", "The least direct gap changes by −5 meV when squeezed and by +1 meV when stretched, so its dE/d ln V is 0.15 eV and its dE/dP is −1.2 meV per GPa. The two sides differ, so that slope is rough.", "The integral of the spin density's size, which is 0.37 μB per atom, changes by −2.06% when squeezed and by +2.28% when stretched, so d ln m/d ln V is 1.09. The net moment doesn't change.", "In this method a strain lowers the structure's energy, so it is mechanically unstable, and these results are for it with its symmetry kept.", "A slope of under 1 eV in the volume is within the method's error, so even its sign is unsure.", "The remaining notes are on the crystal's structure and ground state.", "Another structure of this formula, one from the Materials Project in space group Pnma, lies 90 meV per atom below the crystal.", "The gap depends on the magnetic order: on the k-points of the final runs in r²SCAN+U, an order with opposed spins at +3.0 meV per Ni has a gap about 0.4 eV wider than the given order's."]}, "run_times": {"this_property": ["r²SCAN+U relaxation in a fixed cell, 7 runs (14 atoms, 245 k-points, spin-polarised): from 9 s (2 steps) to 30 s (4 steps) on 16 vCPUs, summing to 2.1 min.", "r²SCAN+U single point with band energies, 3 runs (14 atoms, 245 k-points, bands at 41 k-points, spin-polarised): 7 to 13 s each on 16 vCPUs, summing to 28 s.", "Together these used 41 vCPU-minutes."]}}